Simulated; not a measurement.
{"step": "AlI3* → AlI2* + I*", "covered_by": "F*, 21 in the cell, or 15.1 a nm²", "face": "Al₃Ta(110)", "about": "Part of a network of reactions for the thermal atomic layer deposition of Al3Ta on itself. The slab was cut from the crystal at rev-vdW-DF2's lattice (a = 3.846, c = 8.550 Å), and is 8.1 Å thick, with its lowest 57% of atoms held and Al outermost. In rev-vdW-DF2 it had the lowest surface energy of 23 endings of 9 low-index faces that aren't polar, each in its smallest cell, at chemical potentials midway between those of the film's equilibria with its two neighbouring solids. In rev-vdW-DF2's tests of this slab with Cl, CO and an adatom, a finer k-mesh than the energies' moved an energy of adsorption by up to 0.01 eV (0.7%), a wider cell (where the site was the same) by 0.01 eV (0.6%), and more held layers by 0.04 eV (2.3%), where the percentages are of those energies' mean size.", "method": "Plane-wave PAW DFT in our DFT code. rev-vdW-DF2 made the structures and vibrations, from starts that learned potentials proposed, and r²SCAN+rVV10, optB88-vdW and RPBE are single points on those structures. optB88-vdW is close kin to rev-vdW-DF2, so their agreement shows little. RPBE has no dispersion, so it binds large fragments too weakly, to the slab and to each other. A star marks what is adsorbed. Energies are electronic, with no zero-point energy unless they say so. PET-MAD ran with D3 dispersion. The slab is Al66Ta18, with its lowest 48 atoms held, in a cell of 1.40 nm² by 27.5 Å, with a dipole correction. Its k-mesh is 2×2 shifted for structures and 3×3 for energies, which are extrapolated from a Gaussian smearing of 0.2 eV. Each energy had a search for lower electronic states. rev-vdW-DF2's also tested for a magnet, and the other methods have spin only where it found one. In a bond or a structure the slab's atoms are marked (s) and the layer's (l), and z is from the slab's highest atom under the layer alone. Atoms count as bonded within 1.22 times the sum of their covalent radii plus 0.1 Å, and hollows of different stacking aren't told apart. Wavenumbers are with the slab held still, so by the reduced mass the stretch of a bond to one of its atoms is too low, by up to about half where that atom is much the lighter. The layer is held still too, so the stretch of a heavy atom's bond to one of its light atoms can be several times too low. The layer's copies are spectators, and whatever the equation names is added to them. Every structure has that same count, which stay whole on the slab but are arranged anew, and its energy is taken against the layer alone, as its own search arranged it, which needn't be the lowest way. What is added can squeeze the spectators into the rest of a small cell, which can cost more than on a wide face at this coverage. Only a metal atom that is added, bare or in a complex, may bond to spectators, and not if one of its ligands is their like. Any other bond to one counts as another species, and so as another step. Whether such a layer would form, or last at a process's temperature, isn't tested here. Each reactant and product is at its lowest found, in a cell of its own with the whole layer. But AlI3* was sought by landing the free molecule, so a lower form may lie behind a barrier. A path may pass through such a form, and the values still count from the given one.", "the_layer_alone_in_rev-vdW-DF2": {"copies_by_their_bonds": {"F to 2 Al": 15, "F to 1 Al and 1 Ta": 3, "F to 1 Al": 2, "F to 2 Al and 1 Ta": 1}, "copies_under_a_slab_atom": 1, "it_rebuilds_the_face": "It moves atoms of the slab by up to about 1.6 Å."}, "search": "The learned potential PET-MAD began 18 scans and 40 guesses with the bonds half made, tried tops in 64 further arrangements of the spectators, and refined the lowest. DFT tried 2 of its lowest paths, and a lower one may exist. Moves between sites, of the spectators too, are taken to be faster than the step.", "known_errors": ["Against 15 barriers of small molecules on Ru, Rh, Ir and NiAl, derived from measurements (three are those of functionals that match molecular beams, one of them RPBE), the mean absolute error was 0.41 eV (46% of the mean size) in rev-vdW-DF2, 0.50 (55%) in r²SCAN+rVV10, 0.35 (39%) in optB88-vdW and 0.16 (18%) in RPBE. On average rev-vdW-DF2 put the 7 from the gas 0.56 eV (77%) too low, the 5 splittings on the surface 0.29 eV (31%) too low and the 3 recombinations 0.28 eV (22%) too high. In rev-vdW-DF2, 29 differences between them of over 0.2 eV (0.87 on average) were 58% off, and 86% had the right sign. So rev-vdW-DF2 missed our pass mark (0.2 eV and 25%, with differences under 50% off and 85% right in sign). RPBE met it. Trends between faces are barely tested. No measured case had a halogen, a precursor or a large ligand, or was on Mo or a silicide.", "In all 26 whole reactions that were checked against tabulated enthalpies (of metal halides, carbonyls and RuO₄), all four methods put the way from the gaseous precursor to the film too far uphill, by a mean 1.6 to 1.9 eV a molecule (47% to 57% of the mean size). Their spread doesn't show this error, and how it's shared among the steps is unknown.", "That check is of clean faces. Among spectators only two values were checked, water's binding among O on Ru and CO's barrier to burning among O on Rh (with 0.44 of a layer, against the measured 0.5), and the mean absolute error was 0.18 eV (20% of the mean size) in rev-vdW-DF2, 0.33 (37%) in r²SCAN+rVV10, 0.18 (21%) in optB88-vdW and 0.27 (30%) in RPBE. These are too few for a pass.", "A lower arrangement may exist. A fragment that is no step's reactant has seldom had such a start.", "Of 161 random states and tops on covered faces, a search twice as long from another seed found one lower by over 0.1 eV for 29 (18%), by 1.12 eV at most, and only a higher one for 25. It found one for 1 of the 2 that had none.", "In 14 random cases with no spin in the narrower cells, VASP's r²SCAN+rVV10 gave the saddles' heights over their two ends within 0.008 eV of this program's on average (1.0% of their mean size), and 0.04 eV at worst."], "outcome": "The top is a saddle that was converged on DFT's forces, with a negative curvature along its mode. DFT relaxations from its two sides gave the structures before and after it. Those could stop at 0.05 eV/Å, so either may be a shelf and no true minimum.", "top_above_the_reactants_eV": {"covered": {"r²SCAN+rVV10": 1.43, "optB88-vdW": 1.25, "RPBE": 1.42}, "clean": {"rev-vdW-DF2": 0.33, "r²SCAN+rVV10": 0.35, "optB88-vdW": 0.28, "RPBE": 0.24}}, "top_above_the_free_molecule_eV": {"covered": {"r²SCAN+rVV10": -0.06, "optB88-vdW": -0.19, "RPBE": 1.11, "signs": "differ, but only by RPBE's"}, "clean": {"rev-vdW-DF2": -2.33, "r²SCAN+rVV10": -2.39, "optB88-vdW": -2.32, "RPBE": -1.33}}, "rise_of_the_top_from_the_clean_face_eV": {"r²SCAN+rVV10": 2.33, "optB88-vdW": 2.13, "RPBE": 2.45, "signs": "agree"}, "rates": {"about": "By transition-state theory, at kT/h over the highest in free energy of the top and the two sides, with no tunnelling, diffusion or count of equivalent paths. Where two fragments meet, a constant is per site, and is to be multiplied by both coverages. The adsorbate's atoms vibrate harmonically on a rigid slab, with imaginary modes and those under 50 cm⁻¹ raised to that, which understates the entropy of what is loosely bound. They leave out the layer's own vibrations and the entropy of its arrangements. The products apart have no energy here, so no rise to them is counted.", "°C": [200, 300, 400], "forward": {"rev-vdW-DF2_zero_point_change_to_the_top_eV": 0.0, "rev-vdW-DF2_prefactor_over_the_top_at_300_°C_per_s": "2.4e+12", "log10_rate_constant_per_s": {"rev-vdW-DF2": [-0.8, 1.5, 3.1], "r²SCAN+rVV10": [-2.8, -0.2, 1.7], "optB88-vdW": [-0.9, 1.4, 3.1], "RPBE": [-2.7, -0.1, 1.8], "range": [2.0, 1.7, 1.4], "range_without_RPBE": [2.0, 1.7, 1.4]}}, "from_the_gas": {"about": "Of an ideal gas that is trapped at every collision, and then either leaves or takes this step, on 15 sites a nm². It assumes a free way to where the path begins, which may be a ready hole in the layer, so the real chance may be orders of magnitude lower.", "collisions_per_site_and_s_at_10_Pa": [4000.0, 3600.0, 3400.0], "log10_chance_per_collision_if_the_way_in_is_free": {"rev-vdW-DF2": [-6.1, -5.8, -5.6], "r²SCAN+rVV10": [-5.2, -5.1, -5.0], "optB88-vdW": [-3.8, -3.9, -4.0], "RPBE": [-17.7, -15.4, -13.8], "range": [13.9, 11.5, 9.8], "range_without_RPBE": [2.3, 1.9, 1.6]}}}, "in_rev-vdW-DF2": {"apart": {"AlI3*": "no bond to the slab; Al to a spectator's F"}, "along_the_path": {"before": {"eV_against_the_top_on_the_structures_mesh": -1.18, "parting_Al1–I3_Å": 2.52, "bonded": "no bond to the slab; Al to a spectator's F"}, "top": {"eV_against_the_top_on_the_structures_mesh": 0.0, "parting_Al1–I3_Å": 3.35, "bonded": "I to 1 Al; Al to a spectator's F"}, "after": {"eV_against_the_top_on_the_structures_mesh": -0.8, "parting_Al1–I3_Å": 4.67, "bonded": "I to 1 Al; Al to a spectator's F (×2)"}}, "at_the_top": {"bonds_to_the_slab_Å": {"I3–Al(s)": [2.53]}, "own_bonds_Å": {"Al1–I2": 2.45, "Al1–I4": 2.45}, "bader_charge_e": 0.23, "bader_charges_e": {"Al1": 2.2, "I2": -0.65, "I3": -0.68, "I4": -0.65}, "work_function_eV": {"the_layer_alone": 5.22, "with_it": 4.7}, "wavenumbers_cm-1": "93i 18 28 33 47 48 65 67 139 146 440 447", "to_the_nearest_spectators_Å": ["Al1–F(l) 1.77", "Al1–F(l) 2.54", "I4–F(l) 3.36"]}}, "notes": ["AlI3* is bound differently on the clean face (Al to 4 Al and 1 Ta; I to 2 Al; I to 1 Al (×2)), so the two faces' values are of unlike states.", "The two faces' tops are bound in unlike ways, so their difference includes a change of path."], "doubts": ["The barrier to getting through the layer from the gas has no estimate here, and may be what limits this step.", "Some of these results are doubtful; see the notes after them."], "notes_on_the_results": {"doubts": ["AlI3*, with the layer, moves an atom of the slab by about 1.65 Å, so it doesn't simply lie on the face as that was cut.", "On PET-MAD 17 of 112 starts of AlI3* broke up, so it may split where it reaches the slab, as most of those starts put it in a ready hole in the layer. Its state is only the lowest that stayed whole.", "The top, with the layer, moves an atom of the slab by about 2.06 Å, so it doesn't simply lie on the face as that was cut.", "The top is taken against the reactant's rearranged layer too."]}, "run_times": ["a search for a fragment's layers with the learned potential PET-MAD (114 atoms): 6,255 s on 16 vCPUs (AMD EPYC).", "anneals by molecular dynamics, and relaxations with a learned potential, and not DFT (105 atoms): 99 s on one shared H100.", "relaxations with a learned potential, and not DFT (105 atoms): 2 s on one shared H100.", "rev-vdW-DF2 relaxation of a slab in our DFT code, 5 runs (105 atoms): 83 to 415 s each on 16 vCPUs (AMD EPYC, Intel Xeon).", "rev-vdW-DF2 single point on a slab in our DFT code, with a search for lower electronic states, 6 runs (105 to 109 atoms): 59 to 606 s each on 16 vCPUs (AMD EPYC, Intel Xeon).", "a search for a fragment's poses with the learned potential PET-MAD (88 atoms): 657 s on 16 vCPUs (AMD EPYC).", "a search for a step's saddles with the learned potential PET-MAD, 4 runs (88 to 109 atoms): 985 to 2,699 s each on 16 vCPUs (AMD EPYC, Intel Xeon).", "a search for a fragment's poses among spectators with the learned potential PET-MAD (109 atoms): 1,232 s on 16 vCPUs (AMD EPYC).", "rev-vdW-DF2 search for a saddle and its ends in our DFT code, with the learned potential PET-MAD choosing the steps, 4 runs (109 atoms): 947 to 2,231 s each on 16 vCPUs (Intel Xeon).", "r²SCAN+rVV10 single point on a slab in our DFT code, with a search for lower electronic states, 3 runs (105 to 109 atoms): 141 to 422 s each on 16 vCPUs (AMD EPYC, Intel Xeon).", "optB88-vdW single point on a slab in our DFT code, with a search for lower electronic states, 3 runs (105 to 109 atoms): 96 to 170 s each on 16 vCPUs (Intel Xeon).", "RPBE single point on a slab in our DFT code, with a search for lower electronic states, 3 runs (105 to 109 atoms): 56 to 78 s each on 16 vCPUs (Intel Xeon).", "rev-vdW-DF2 force constants of an adsorbate by finite differences in our DFT code (109 atoms): 566 s on 16 vCPUs (Intel Xeon)."]}